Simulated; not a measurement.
{"formula": "Sm3Ir", "space_group": "Pnma", "property": "Mössbauer parameters", "of": {"nucleus": "193Ir"}, "method": {"name": "r²SCAN", "program": "our DFT code", "known_error": "These runs use our DFT code's usual PAW data, as the ground state did."}, "notes": ["The hyperfine field rests on the calculated magnetic order, leaves out its orbital and dipolar parts, which can be as large, and isn't given as a value. It has hardly been tested at this nucleus, and may be several times off.", "Spin–orbit coupling is left out, which can move the gradients at and beside Ir. In our tests it moved some heavy elements' by next to nothing, and Bi's in Bi₂Se₃ by over half.", "The gradients are those of the magnetic state, whose order, uneven filling of the orbitals or slight distortion can give a site a gradient or an asymmetry that the structure's symmetry forbids.", "The remaining notes are on the crystal's structure and ground state.", "Sm is calculated as trivalent, with its 4f electrons held in the core, so their moment and levels are left out. Its PAW file is pslibrary's, regenerated with an added f projector that was set by agreement with VASP.", "The ground state's values with spin–orbit coupling are our DFT code's without it, plus the changes that VASP finds in r²SCAN, since our DFT code can't add it with our PAW files that hold 4f electrons in the core."], "caution": "The crystal's structure or ground state is in some doubt; see the notes after the results.", "values": {"sites": {"Ir": {"isomer_shift_mm_per_s": 2.7, "quadrupole_splitting_mm_per_s": 3.47, "Vzz_1e21_V_per_m2": 21.1, "asymmetry": 0.64, "Vzz_axis": "along a", "contact_hyperfine_field_T": null}}}, "structure": {"cell": {"a": 7.28, "b": 9.674, "c": 6.478}, "sites": [["Sm", "4c", 0.0377, 0.25, 0.1402], ["Sm", "8d", 0.1724, 0.0655, 0.6755], ["Ir", "4c", 0.3815, 0.25, 0.9454]], "relaxed_in": "r²SCAN", "starting_structure": "a calculated one from the Materials Project"}, "ground_state": {"method": "r²SCAN", "program": "our DFT code", "energy_above_hull_meV_per_atom": 0, "magnetic_order_without_4f_moments": "ferromagnetic", "kind_of_order_is_decided_in_this_method": false}, "notes_on_the_results": {"notes": ["The parameters are for atoms at rest. Velocities are for the γ ray of 73 keV. The splitting has the sign of eQVzz, for the ground level's tabulated quadrupole moment Q of +751 mb (Stone, IAEA, INDC(NDS)-0833, 2021).", "At Ir the calculation gives a contact hyperfine field of +12.9 T, counted as positive along the crystal's net spin moment.", "By Löwdin's projections in our DFT code, Ir's d orbitals hold 8.12 electrons, and dxy + dx²−y² − (dxz + dyz)/2 − dz² is +0.01, with z along the axis of Vzz. These counts move charge from anions to cations, so they compare only between sites with like neighbours, and to about 0.03 electron. A positive imbalance makes Vzz more positive, but uneven p orbitals, which aren't counted, often outweigh it.", "The isomer shift is against Ir metal, from the density at the nucleus by a straight line that is fitted to the measured shifts of 7 sites. So few sites make the known error itself unsure, and five of them are complex ions, which we calculated in salts of our own choice. Any hyperfine field from the 4f moments of Sm is left out.", "The remaining notes are on the crystal's structure and ground state.", "DFT often gives a metal weak moments, outside its 4f shells, that the real one lacks, so this one's may not be real. In the real crystal, ordered 4f spins can induce such weak moments, and set their order."]}, "run_times": {"this_property": ["Our DFT code, r²SCAN single point with electric field gradients (16 atoms, 420 k-points, spin-polarised): 5.5 min on 16 vCPUs (Intel Xeon).", "Our DFT code, r²SCAN single point with electric field gradients on a coarser k-mesh as a check (16 atoms, 200 k-points, spin-polarised): 3.7 min on 16 vCPUs (Intel Xeon).", "Our DFT code, r²SCAN single point, 2 runs (16 atoms, 200 k-points, spin-polarised): 87 to 88 s each on 16 vCPUs (AMD EPYC).", "Together these used 3.2 vCPU-hours."]}}